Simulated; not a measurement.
{"formula": "Sc4SiSe3", "space_group": "I4/mmm", "property": "band gap", "method": {"name": "HSE06, without phonons or spin–orbit coupling", "program": "dft", "known_error": "In our tests HSE06 closed several narrow gaps, of up to 0.3 eV, and an optical one of 0.75 eV. A zero can also be false where the real crystal has a lower symmetry."}, "notes": ["The calculation keeps the crystal's symmetry, so it could miss a gap that needs orbitals or charges to order, or atoms to pair."], "values": {"band_gap_eV": 0.0}, "structure": {"cell": {"a": 5.449, "c": 11.011}, "sites": [["Sc", "4c", 0, 0.5, 0], ["Sc", "4e", 0, 0, 0.2375], ["Si", "2a", 0, 0, 0], ["Se", "2b", 0, 0, 0.5], ["Se", "4d", 0, 0.5, 0.25]], "relaxed_in": "r²SCAN", "starting_structure": "a calculated one from the Alexandria database"}, "ground_state": {"method": "r²SCAN", "program": "dft", "energy_above_hull_meV_per_atom": 3, "band_gap_eV": 0.0, "magnetic_order": "none"}, "run_times": {"this_property": ["HSE06 single point with band energies (8 atoms, 5×5×5 k-mesh, bands at 5 k-points): 85 s on 16 vCPUs (AMD EPYC)."]}}